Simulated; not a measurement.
{"formula": "ScMn2B4", "space_group": "Immm", "property": "Bader charges", "method": {"name": "r²SCAN, with Bader's analysis of the density", "program": "our DFT code", "known_error": "In our tests on over 100 crystals, our DFT code's and VASP's mean charges of an element differed by 0.01 e in the median, and by about 0.3 e at most, in perchlorates, where our DFT code's match a calculation with all the electrons."}, "notes": ["Sites are numbered by element in the order of the structure's list, and are given only where an element's atoms differ by 0.05 e or more.", "A Bader charge is not an oxidation state: in a salt it's usually smaller, and in an alloy it also counts how the atoms share the space.", "Our own script averages the atoms' charges, and gives any maximum of the density on a bond between two like atoms of a non-metal or metalloid to those atoms.", "Electrons between the atoms, as in an electride, count as an atom's unless the density has a maximum there.", "The remaining notes are on the crystal's structure and ground state.", "r²SCAN can give a metal moments that are too large, or that the real one lacks, and can choose the wrong order."], "structure": {"cell": {"a": 3.037, "b": 3.257, "c": 12.985}, "sites": [["Sc", "2a", 0, 0, 0], ["Mn", "4j", 0.5, 0, 0.1882], ["B", "4i", 0, 0, 0.4272], ["B", "4j", 0.5, 0, 0.3555]], "relaxed_in": "r²SCAN", "starting_structure": "a calculated one from the Alexandria database"}, "values": {"mean_charges_e": {"Sc": 1.56, "Mn": 0.72, "B": -0.75}, "charges_of_unlike_sites_e": {"B1": -0.78, "B2": -0.73}, "mean_basin_volumes_Å3": {"Sc": 8.5, "Mn": 9.9, "B": 9.0}}, "ground_state": {"method": "r²SCAN", "program": "our DFT code", "energy_above_hull_meV_per_atom": 64, "magnetic_order": "antiferromagnetic"}, "run_times": {"this_property": ["Our DFT code, r²SCAN single point with Bader charges (14 atoms, 810 k-points, spin-polarised): 26 s on 16 vCPUs (AMD EPYC)."]}}